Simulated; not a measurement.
{"formula": "C18H20N4O6", "space_group": "P-1", "property": "effective masses", "method": {"name": "r²SCAN+rVV10 without spin–orbit coupling or phonons, as the bare bands' conductivity masses, averaged over each edge's carriers at 300 K", "program": "The DFT code and BoltzTraP2 26.3.1"}, "notes": ["A carrier's mass is the harmonic mean over directions.", "The distance to the next band is the least at one k-point, among the states within 0.1 eV of the edge.", "Values are capped at 50 mₑ. A heavier mass is only rough, and the interpolation's noise can make it far too light.", "Coordinates of k are in the reciprocal axes of the conventional cell.", "The remaining notes are on the crystal's structure and ground state.", "In a crystal of molecules, the gap in r²SCAN+rVV10 was typically 35 to 45% narrower than by G₀W₀ in our tests."], "values": {"electron_mass_mₑ": 4.6, "electron_masses_by_direction_mₑ": {"along a": 1.5, "at 18° from [011]": "over 50", "at 3° from [01−1]": "over 50"}, "electron_density_of_states_mass_mₑ": 8.3, "effective_density_of_conduction_states_at_300_K_per_cm3": 5.9e+20, "conduction_bottom_at": "zone-boundary point k = (0.5, −0.5, 0.5)", "distance_to_the_next_conduction_band_eV": 1.16, "hole_mass_mₑ": 8.8, "hole_masses_by_direction_mₑ": {"at 14° from b": 4.1, "at 4° from [111]": 12, "at 22° from a": "over 50"}, "hole_density_of_states_mass_mₑ": 9.6, "effective_density_of_valence_states_at_300_K_per_cm3": 7.5e+20, "valence_top_at": "zone-boundary point k = (0.5, −0.5, 0)", "distance_to_the_next_valence_band_eV": 0.0}, "structure": {"cell": {"a": 4.897, "b": 8.314, "c": 11.234, "alpha": 112.18, "beta": 90.05, "gamma": 96.09}, "sites": [["C", "2i", 0.0101, 0.4232, 0.2867], ["C", "2i", 0.0166, 0.4098, 0.8366], ["C", "2i", 0.032, 0.7937, 0.6095], ["C", "2i", 0.0793, 0.0638, 0.9903], ["C", "2i", 0.2305, 0.9465, 0.6128], ["C", "2i", 0.2225, 0.696, 0.2209], ["C", "2i", 0.2542, 0.5225, 0.349], ["C", "2i", 0.328, 0.1528, 0.073], ["C", "2i", 0.359, 0.6594, 0.315], ["H", "2i", 0.0274, 0.1053, 0.9134], ["H", "2i", 0.1349, 0.3895, 0.9106], ["H", "2i", 0.1995, 0.0598, 0.6995], ["H", "2i", 0.1915, 0.9788, 0.5296], ["H", "2i", 0.3019, 0.7718, 0.7396], ["H", "2i", 0.3005, 0.8027, 0.1925], ["H", "2i", 0.3546, 0.4917, 0.4219], ["H", "2i", 0.3806, 0.6519, 0.8879], ["H", "2i", 0.4431, 0.9197, 0.6161], ["H", "2i", 0.4526, 0.2634, 0.6362], ["O", "2i", 0.1857, 0.2523, 0.454], ["O", "2i", 0.4092, 0.1047, 0.1565], ["O", "2i", 0.4476, 0.2849, 0.0486], ["N", "2i", 0.121, 0.7145, 0.6872], ["N", "2i", 0.1199, 0.5438, 0.8056]], "relaxed_in": "r²SCAN+rVV10", "starting_structure": "a measured one from the Crystallography Open Database"}, "ground_state": {"method": "r²SCAN+rVV10", "program": "dft", "energy_above_hull_meV_per_atom": 176, "magnetic_order": "none"}, "notes_on_the_results": {"notes": ["The conduction band comes within 0.02 eV of its bottom at the zone-boundary point k = (0.5, −0.5, 0) too.", "Electrons, whose edge lies at the zone-boundary point k = (0.5, −0.5, 0.5): 1.54 mₑ along a, 1600 at 18° from [011] and 4000 at 3° from [01−1], with a harmonic mean of 4.61. Their band comes within 0.02 eV of that edge at the zone-boundary point k = (0.5, −0.5, 0), where the gap counts as direct. Their density-of-states mass, with all bands and valleys, is 8.25 mₑ. At the edge's own wavevector, the next band lies 1.25 eV higher. Among the states within 0.1 eV of the edge, that vertical distance falls to about 1.16 eV.", "Holes, whose edge lies at the zone-boundary point k = (0.5, −0.5, 0): 4.12 mₑ at 14° from b, 12.0 at 4° from [111] and 68 at 22° from a, with a harmonic mean of 8.81. Their density-of-states mass, with all bands and valleys, is 9.61 mₑ. At the edge's own wavevector, the next band lies 0.11 eV lower. Among the states within 0.1 eV of the edge, that vertical distance falls to zero."], "on_the_method": {"known_error": "We have no test on crystals of molecules or on bands as narrow as its electrons' and holes', whose masses depend strongly on the functional, and whose real carriers often hop as small polarons."}}, "run_times": {"this_property": ["r²SCAN+rVV10 single point with band energies, 6 runs (48 atoms, 24 k-points): from 5 s (bands at 1 k-point) to 31 s (bands at 320 k-points) on 16 vCPUs (AMD EPYC), summing to 1.8 min.", "BoltzTraP2, band interpolation and Boltzmann transport (48 atoms, 5 bands, 594 irreducible k-points): 5 s on 4 vCPUs (AMD EPYC).", "Together these used 29 vCPU-minutes."]}}